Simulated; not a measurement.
{"material": "A free film of polar orthorhombic (Pca2₁) ZrO2 with (111) faces, 5 layers of cations thick, at its crystal's own lattice, bare", "series": ["A free film of a compound in the phase polar orthorhombic (Pca2₁) with (111) faces, 5 layers of cations thick, at its crystal's own lattice, bare. What changes is the compound.", "A free film of ZrO2 with faces that come from the fluorite cube's {111}, 5 layers of cations thick, at its crystal's own lattice, bare. What changes is the phase and its face.", "A free film of ZrO2, about 1.5 nm thick, at its crystal's own lattice, bare. What changes is the phase and its face.", "A free film of polar orthorhombic (Pca2₁) ZrO2 with (111) faces, at its crystal's own lattice, bare. What changes is the thickness.", "A free film of polar orthorhombic (Pca2₁) ZrO2 with (111) faces, 5 layers of cations thick, bare. What changes is the strain.", "A free film of polar orthorhombic (Pca2₁) ZrO2 with (111) faces, 5 layers of cations thick, at its crystal's own lattice. What changes is what cancels the polarisation's bound charge.", "A free film of polar orthorhombic (Pca2₁) ZrO2 with (111) faces, 5 layers of cations thick, at its crystal's own lattice, with both faces ended alike. What changes is the ending."], "method": "Plane-wave PAW DFT in VASP 6.6.1, with static nuclei and a 600 eV cutoff, on a neutral periodic film of Zr20O40 with 14 Å of vacuum and a dipole correction. It was cut from the crystal's r²SCAN+rVV10 structure (indexed on a cell of 5.273, 5.062 and 5.085 Å at 90.0°, 90.0° and 90.0°), with a face of 7.175 × 7.310 Å at 60.8°. Energies are on a 1×2 k-mesh that is shifted off Γ. Levels are on a 2×2 one with Γ, which can miss a band's edge, and so are HSE06's energies, as differences from r²SCAN+rVV10's. One-shot HSE06 is HSE06's energy and levels on r²SCAN+rVV10's orbitals, without self-consistency. There is no vibrational energy, substrate or electrode. The learned potential PET-MAD, with an electrostatic term of ours, relaxed 556 arrangements of a face on 1 cut between the layers of cations, with the inside held, and then 22 whole films. It also relaxed 3 starts made from the forms that like films take at another thickness or strain, in a smaller cell or in a like compound. With steps from PET-MAD, r²SCAN+rVV10 relaxed 3 structures, and this is the lowest that keeps the phase. The others ended +0.00 and +0.22 eV from it. No larger cell was searched, and no other phase unless this film or a like one fell into it. Every atom was free, with no symmetry. The other functionals' values are single points on that structure and on its crystal's. By our own marks, a film keeps its phase if at most a twentieth of its middle layers' bonds break, as few are new, and as vectors they lie within 0.35 Å of the crystal's on average. A bond that moves by over 1.2 Å counts as broken.", "known_errors": ["r²SCAN+rVV10's bare surface energies, as means over Wulff shapes, against 17 measured on oxides, nearly all by calorimetry on powders: 28% off on average (our mark is 25%), and 7 are too large in size; the changes between them are 79% off (mark 50%), and 37 of 49 go the right way. This missed our marks. The measurements disagree too: monoclinic ZrO2 has 3.45 J/m² by its heat of solution (Radha et al., 2009), and 1.93 by that of adsorbing water (Drazin and Castro, 2015).", "r²SCAN+rVV10's shifts of the outer atoms, against 18 from diffraction on TiO2, Al2O3, MgO and ZnO: 64% off on average (our mark is 40%), and 12 are too large in size; 16 of 18 have the right sign. This missed our marks.", "The crystals' ionisation energies in HSE06, one-shot or self-consistent, against 9 from photoemission on oxides and GaN: 7% off on average (our mark is 10%), and 3 are too large in size; the changes between them are 71% off (mark 50%), and 24 of 27 go the right way. This missed our marks.", "A search with twice the effort, from another seed, found a lower form, by over 0.02 J/m², in 0 of 40 bare films that keep their phase. The largest gain was 0.00 J/m², or 0% of their mean surface energy.", "The records give the forms so found, but a film with no such start may have missed as much.", "In PBEsol, Quantum ESPRESSO's energies for each area differ from VASP's by 1.1% on average, in 82 of our bare films.", "On average over the 319 of our bare ZrO2 films that had both, one-shot HSE06 differs from self-consistent HSE06 by 0.2% in the energy for each area, +0.05 eV (+0.6%) in the ionisation energy and +0.12 eV (+2.4%) in the gap."], "doubts": ["Some of these results are doubtful; see the notes after them."], "thickness_at_the_crystal's_density_nm": 1.48, "r²SCAN+rVV10_phase": "Of the 53 bonds that its middle has as cut, it has broken 0, and it has made 0 new. As vectors they lie 0.11 Å from the crystal's. The coordination there is 6.6. So it keeps its phase.", "energies": {"about": "The film's energy over that of its crystal, for the area of its two faces, so it's their mean.", "excess_energy_J_per_m2": {"r²SCAN+rVV10": 1.589, "r²SCAN": 1.349, "PBEsol": 1.291, "LDA": 1.534, "one-shot HSE06": 1.245, "spread_as_percent_of_the_main_value": 22}, "the_compound's_usual_phase": "monoclinic (P2₁/c)", "the_film's_energy_over_that_phase's_crystal_meV_per_cation": {"r²SCAN+rVV10": 488.6, "r²SCAN": 435.1, "PBEsol": 421.0, "LDA": 478.2, "one-shot HSE06": 418.1}, "its_own_crystal's_part_of_that_meV_per_cation": {"r²SCAN+rVV10": 34.8, "r²SCAN": 50.0, "PBEsol": 52.3, "LDA": 40.1, "one-shot HSE06": 62.4}}, "r²SCAN+rVV10_stress": {"about": "The film's stress beyond its crystal's, as the mean of its two faces. It's positive where a face would shrink, and x is along the cell's first axis.", "excess_stress_N_per_m": {"xx": 2.86, "yy": 2.65, "xy": -0.42}}, "r²SCAN+rVV10_polarisation": {"the_crystal's_bound_charge_by_formal_charges": "0.91 e on each face of the cell (32 μC/cm²), positive on the bottom", "cations'_mean_shift_against_the_anions_along_x_y_and_the_normal_A": {"in_the_crystal": [0.205, -0.115, -0.169], "in_the_film's_middle": [0.199, -0.094, -0.059]}, "about_that_shift": "The film's is the crystal's, plus the mean change in each middle cation's offset from the centre of the 8 anions that are its nearest in the unstrained crystal. ", "that_shift_in_the_middle_along_the_crystal's_as_percent_of_it": 74}, "levels_eV": {"the_top's_vacuum_over_the_bottom's": {"r²SCAN+rVV10": 1.44, "r²SCAN": 1.44, "PBEsol": 1.31, "LDA": 1.32}, "about_the_edges": "Against the vacuum beside each face. The film's own edges are its last filled and first empty levels, wherever in the film they lie. The crystal's edges are those of the bulk, placed by the mean potential at the middle layers' cations, so they leave out surface states and confinement.", "the_film's_own_edges": {"r²SCAN+rVV10": {"top": {"ionisation_energy": 7.17, "electron_affinity": 4.28}, "bottom": {"ionisation_energy": 5.73, "electron_affinity": 2.84}, "gap": 2.89}, "one-shot HSE06": {"top": {"ionisation_energy": 7.91, "electron_affinity": 3.81}, "bottom": {"ionisation_energy": 6.47, "electron_affinity": 2.38}, "gap": 4.1}}, "the_crystal's_edges": {"r²SCAN+rVV10": {"top": {"ionisation_energy": 8.16, "electron_affinity": 3.78}, "bottom": {"ionisation_energy": 6.72, "electron_affinity": 2.34}, "gap": 4.39}, "one-shot HSE06": {"top": {"ionisation_energy": 8.91, "electron_affinity": 3.3}, "bottom": {"ionisation_energy": 7.47, "electron_affinity": 1.87}, "gap": 5.6}}}, "r²SCAN+rVV10_structure": {"about": "Coordinations are Hoppe's effective ones, with their weighted bond lengths. An anion's charge is Bader's, with its hydrogens'. A face's anions are those down to 1.2 Å under its outer layer of cations.", "space_group_within_0.05_A": "P1", "its_cut_leaves_two_like_faces": false, "the_crystal": {"coordination": 6.8, "bond_A": 2.148, "bader_charge_e": 2.68, "anions": ["4 O on 3 cations at 2.12 Å, -1.33 e", "4 O on 4 cations at 2.19 Å, -1.35 e"]}, "layers_of_cations_from_the_top": {"coordination": [5.6, 6.6, 6.6, 6.7, 5.4], "bond_A": [2.123, 2.14, 2.14, 2.139, 2.111], "bader_charge_e": [2.65, 2.69, 2.68, 2.68, 2.64]}, "spacings_between_them_A": [2.967, 2.982, 2.988, 2.948], "their_changes_from_the_crystal's_percent": [0.0, 0.6, 0.8, -0.6], "each_face's_anions_and_any_foreign_ones_inside": {"top": ["2 O on 2 cations at 2.00 Å, -1.25 e", "4 O on 3 cations at 2.15 Å, -1.34 e", "2 O on 4 cations at 2.21 Å, -1.34 e"], "bottom": ["2 O on 2 cations at 2.01 Å, -1.27 e", "3 O on 3 cations at 2.18 Å, -1.34 e", "3 O on 4 cations at 2.23 Å, -1.37 e"]}, "cell_A": [[7.175, 0.0, 0.0], [3.572, 6.378, 0.0], [0.0, 0.0, 28.1]], "fractional_positions": {"O": "0.2539 0.2713 0.7510; 0.7432 0.9497 0.7421; 0.3053 0.8589 0.7362; 0.7906 0.3317 0.7358; 0.1396 0.6449 0.7108; 0.6655 0.6758 0.6889; 0.1168 0.1807 0.6757; 0.5203 0.2650 0.6757; 0.9297 0.9523 0.6465; 0.4018 0.6365 0.6355; 0.9843 0.5390 0.6314; 0.4667 0.9940 0.6294; 0.8015 0.3346 0.6041; 0.3269 0.3550 0.5824; 0.7862 0.8666 0.5724; 0.1787 0.9464 0.5694; 0.5884 0.6386 0.5402; 0.0588 0.3243 0.5285; 0.6426 0.2263 0.5244; 0.1297 0.6748 0.5239; 0.4615 0.0189 0.4999; 0.9872 0.0361 0.4762; 0.4424 0.5504 0.4658; 0.8372 0.6367 0.4625; 0.2431 0.3187 0.4342; 0.7148 0.0135 0.4235; 0.3039 0.9105 0.4198; 0.7903 0.3631 0.4165; 0.1221 0.7099 0.3911; 0.6432 0.7265 0.3698; 0.4812 0.3267 0.3623; 0.1117 0.2149 0.3583; 0.8780 0.0264 0.3266; 0.9765 0.5764 0.3203; 0.4189 0.6321 0.3105; 0.4709 0.0459 0.3102; 0.7911 0.3951 0.2724; 0.2913 0.3980 0.2593; 0.1685 0.9830 0.2557; 0.8187 0.8219 0.2490", "Zr": "0.9779 0.9914 0.7165; 0.4597 0.0286 0.7122; 0.9953 0.4576 0.7121; 0.4727 0.5444 0.7084; 0.6598 0.6778 0.6119; 0.6445 0.1673 0.6094; 0.1413 0.2117 0.6042; 0.1270 0.7026 0.6014; 0.3202 0.3562 0.5047; 0.3070 0.8496 0.5027; 0.7993 0.8981 0.4993; 0.7872 0.3905 0.4957; 0.9753 0.0410 0.3985; 0.9771 0.5225 0.3959; 0.4572 0.5916 0.3945; 0.4526 0.0660 0.3881; 0.5745 0.2920 0.2947; 0.6689 0.7166 0.2939; 0.1310 0.2456 0.2858; 0.0820 0.7789 0.2829"}}, "notes_on_the_results": {"doubts": ["By formal charges, the crystal's polarisation and any moved ions leave over 11 μC/cm² on each face. So its energy and stress include those of the field and the changed polarisation throughout it, and aren't its faces' own."]}, "run_times": ["a crystal's r²SCAN+rVV10 relaxation in VASP, with steps from PET-MAD, 2 runs (12 atoms): 274 to 1,361 s each on 16 vCPUs (AMD EPYC).", "a search of the faces with the learned potential PET-MAD, 2 runs (60 atoms): 288 to 628 s each on 16 vCPUs (AMD EPYC, Intel Xeon).", "a film's r²SCAN+rVV10 relaxation in VASP, with steps from PET-MAD, 3 runs (60 atoms): 636 to 2,165 s each on 16 vCPUs (AMD EPYC).", "relaxations with the learned potential PET-MAD (60 atoms): 103 s on 8 vCPUs (Intel Xeon).", "a film's single points in VASP, in r²SCAN+rVV10, r²SCAN, PBEsol and the LDA, with Bader's charges by critic2 (60 atoms): 2,123 s on 16 vCPUs (AMD EPYC).", "a film's one-shot HSE06 single point in VASP, after one in r²SCAN+rVV10 (60 atoms): 1,203 s on 16 vCPUs (AMD EPYC).", "a crystal's single points in VASP, in r²SCAN+rVV10, r²SCAN, PBEsol and the LDA, with Bader's charges by critic2 (12 atoms): 209 s on 8 vCPUs (Intel Xeon).", "a crystal's one-shot HSE06 single point in VASP, after one in r²SCAN+rVV10, 3 runs (12 atoms): 171 to 297 s each on 8 vCPUs (AMD EPYC).", "a crystal's single points in VASP, in r²SCAN+rVV10, r²SCAN, PBEsol and the LDA, with Bader's charges by critic2, 2 runs (12 atoms): 179 to 240 s each on 16 vCPUs (AMD EPYC)."]}